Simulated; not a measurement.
{"formula": "Ba2MgZrSe5", "space_group": "Cmc2_1", "property": "Bader charges", "method": {"name": "r²SCAN+rVV10, with Bader's analysis of the density", "program": "our DFT code", "known_error": "In our tests on over 100 crystals, our DFT code's and VASP's mean charges of an element differed by 0.01 e in the median, and by about 0.3 e at most, in perchlorates, where our DFT code's match a calculation with all the electrons."}, "notes": ["Sites are numbered by element in the order of the structure's list, and are given only where an element's atoms differ by 0.05 e or more.", "A Bader charge is not an oxidation state: in a salt it's usually smaller, and in an alloy it also counts how the atoms share the space.", "Our own script averages the atoms' charges, and gives any maximum of the density on a bond between two like atoms of a non-metal or metalloid to those atoms."], "caution": "The crystal's structure or ground state is in some doubt; see the notes after the results.", "values": {"mean_charges_e": {"Ba": 1.45, "Mg": 1.64, "Zr": 2.07, "Se": -1.32}, "charges_of_unlike_sites_e": {"Se1": -1.44, "Se2": -1.2, "Se3": -1.31, "Se4": -1.23, "Se5": -1.43}, "mean_basin_volumes_Å3": {"Ba": 26.8, "Mg": 6.6, "Zr": 14.1, "Se": 36.3}}, "structure": {"cell": {"a": 4.189, "b": 18.417, "c": 13.256}, "sites": [["Ba", "4a", 0, 0.1082, 0], ["Ba", "4a", 0, 0.1295, 0.3767], ["Mg", "4a", 0, 0.4437, 0.2363], ["Zr", "4a", 0, 0.2114, 0.6672], ["Se", "4a", 0, 0.0637, 0.6296], ["Se", "4a", 0, 0.2833, 0.0335], ["Se", "4a", 0, 0.3057, 0.3058], ["Se", "4a", 0, 0.3524, 0.6836], ["Se", "4a", 0, 0.4978, 0.9049]], "relaxed_in": "r²SCAN+rVV10", "starting_structure": "a calculated one from the Alexandria database"}, "ground_state": {"method": "r²SCAN+rVV10", "program": "our DFT code", "energy_above_hull_meV_per_atom": 38, "magnetic_order": "none"}, "notes_on_the_results": {"notes": ["The remaining notes are on the crystal's structure and ground state.", "At its size, the gap in r²SCAN+rVV10 is typically 20 to 40% too narrow, by our tests, and can be under half the real one."]}, "run_times": {"this_property": ["Our DFT code, r²SCAN+rVV10 single point with Bader charges (18 atoms, 80 k-points): 34 s on 16 vCPUs (Intel Xeon)."]}}